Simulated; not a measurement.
{"material": "amorphous As₂₅S₇₅", "nominal_atomic_percent": {"As": 25.0, "S": 75.0}, "how_its_cells_were_made": "A learned potential (a NEP) cooled 6 melts of about 100 atoms (starting temperature 1200 K) at 0.7 K/ps, under 0.3 GPa, and another, PET-MAD, annealed them. VASP, in r²SCAN+rVV10 without spin, then relaxed each glass's atoms and volume at 0 K. The melts were cooled under a load, which was chosen to bring six trial glasses near their measured densities. So fast a quench leaves more disorder than a real glass has, and the composition may really crystallise or unmix.", "cell": "Number 2 of 5. One cell's values scatter about the glass's.", "atoms_in_the_cell": {"As": 26, "S": 77}, "structure": {"method": "A learned potential's quench, last relaxed in r²SCAN+rVV10 by our DFT code.", "cubic_cell_side_angstrom": 14.14, "positions_angstrom": {"As": [[6.94, 5.53, 13.71], [9.73, 4.18, 13.45], [9.25, 1.36, 10.14], [7.92, 7.8, 11.15], [12.26, 13.92, 8.44], [5.01, 1.16, 10.85], [12.4, 5.72, 3.03], [7.37, 1.27, 7.15], [13.67, 6.01, 9.57], [0.43, 10.32, 9.33], [8.97, 8.38, 6.33], [10.67, 10.51, 11.41], [8.53, 11.75, 13.55], [13.66, 12.03, 0.52], [9.49, 3.01, 2.81], [1.51, 7.07, 3.06], [3.55, 10.48, 12.82], [13.87, 0.31, 3.24], [4.57, 6.08, 1.95], [5.9, 10.37, 1.17], [1.06, 11.58, 5.53], [10.5, 1.23, 5.74], [5.66, 9.78, 6.7], [1.98, 7.53, 8.35], [9.35, 7.15, 3.46], [5.11, 1.55, 5.07]], "S": [[5.15, 0.71, 7.18], [10.39, 10.41, 13.65], [1.43, 1.93, 12.38], [1.77, 12.36, 0.63], [5.55, 10.18, 4.43], [4.59, 2.47, 12.74], [6.71, 0.36, 12.09], [11.83, 8.96, 2.11], [2.01, 0.12, 3.61], [9.05, 6.22, 0.09], [4.15, 11.64, 4.14], [2.48, 9.39, 9.55], [11.71, 3.3, 9.07], [3.21, 2.86, 5.1], [13.07, 8.15, 0.69], [4.06, 6.74, 7.94], [14.01, 4.76, 7.67], [11.8, 11.8, 7.54], [11.78, 12.14, 5.52], [2.31, 10.37, 0.59], [11.71, 8.53, 11.04], [7.9, 11.32, 1.53], [10.73, 4.17, 7.55], [10.78, 8.25, 9.21], [2.04, 4.42, 0.77], [12.37, 5.46, 6.73], [0.21, 9.55, 6.25], [2.17, 1.13, 5.42], [0.12, 11.07, 11.5], [6.78, 7.84, 6.49], [0.78, 4.96, 11.15], [12.42, 6.19, 0.77], [9.27, 6.89, 9.49], [6.5, 5.3, 2.88], [10.08, 13.16, 5.05], [9.15, 9.27, 4.2], [2.99, 1.49, 13.56], [1.83, 8.3, 6.19], [2.34, 10.68, 3.87], [11.94, 4.73, 10.53], [4.06, 3.96, 1.36], [8.26, 10.76, 8.7], [5.17, 11.77, 13.64], [10.0, 14.01, 8.59], [11.36, 2.35, 3.93], [3.59, 4.76, 8.09], [12.46, 11.99, 11.15], [1.91, 6.42, 0.8], [6.83, 10.73, 10.18], [3.49, 6.34, 3.93], [8.48, 0.93, 2.61], [9.48, 13.82, 13.9], [10.82, 3.09, 0.97], [9.94, 13.91, 1.75], [2.64, 11.9, 7.12], [1.25, 12.37, 8.54], [7.13, 7.27, 3.14], [0.37, 5.24, 3.7], [3.4, 13.7, 11.18], [9.41, 6.27, 5.6], [2.73, 5.67, 11.12], [6.93, 2.87, 5.59], [7.64, 3.36, 13.73], [3.85, 4.31, 10.1], [12.59, 0.96, 6.53], [13.02, 14.11, 14.06], [6.13, 8.8, 10.12], [12.53, 7.91, 3.73], [4.45, 8.37, 13.35], [7.37, 11.3, 6.92], [0.11, 1.08, 1.11], [6.94, 5.82, 11.38], [1.87, 0.73, 10.59], [7.98, 13.68, 10.71], [13.22, 12.35, 2.72], [7.76, 2.62, 8.97], [6.41, 8.75, 13.77]]}}, "density": {"method": "The volume that VASP's r²SCAN+rVV10 gave after the learned potential's quench.", "known_error": "It was about 4% under the measured density in 32 chalcogenide glasses and films.", "g_per_cm3": 2.59}, "thermal_conductivity": {"method": "Calculated by the harmonic theory of Allen and Feldman, in r²SCAN+rVV10 without spin, by our plane-wave PAW DFT code. That relaxed the cell's atoms again at its volume, to 0.003 eV/Å, and found its force constants by perturbation theory, at 300 eV and Γ. They were interpolated to 4×4×4 wavevectors, with the long-ranged forces of the Born charges. A mode's diffusivity sums its couplings to the others by the heat flux, and we gave that sum's delta function a Gaussian's standard deviation of 0.59 meV, which is four spacings of the lower half of the modes. The modes have Bose–Einstein statistics, and the structure is frozen at every temperature. Anharmonicity, the long free paths of sound waves, any electrons' heat and a film's interfaces are left out.", "known_error": "It usually reads low, and it failed its check on changes. For about 35 chalcogenide glasses and films at room temperature, it gave a median of about 0.75 of the measured value, and 0.6 to 1.15 for eight in ten. Most bulk selenides read about 0.7, as did Ge₂Sb₂Te₅, the best-measured film, while one laboratory's films and two Te-rich glasses mostly read high. It followed the changes among bulk Ge–Ga–Se glasses, but among like tellurides it did worse than assuming none. Other temperatures are unchecked, and many such glasses soften or crystallise below 600 K.", "cautions": ["Some of these results are doubtful; see the notes after them."], "at_300_k_w_per_m_k": 0.147, "along_x_y_and_z_at_300_k_w_per_m_k": [0.173, 0.124, 0.144], "by_temperature_w_per_m_k": {"100 K": 0.129, "150 K": 0.138, "200 K": 0.143, "250 K": 0.146, "300 K": 0.147, "400 K": 0.149, "500 K": 0.15, "600 K": 0.15}, "notes_on_the_results": {"cautions": ["In this cell, some interpolated modes away from Γ are imaginary, and are left out."]}}, "dielectric_response": {"method": "Perturbation theory in r²SCAN+rVV10 by our DFT code, on one shifted k-point, with the ions' part from the harmonic modes at Γ. One soft mode can dominate that part in a cell.", "known_error": "These weren't checked against measurements, and defect levels in a quenched cell's gap can inflate them. In 99 chalcogenide cells the electronic constant was a median 6% above that of a method in VASP, and the static one 9%.", "electronic_dielectric_constant": 5.14, "static_dielectric_constant": 6.5, "mean_born_charges_e": {"As": 1.7, "S": -0.57}}, "notes_on_the_results": {"remarks": ["One melt gave no relaxation. The relaxation stalled."]}, "run_times": ["r²SCAN+rVV10 relaxation, perturbation theory with a field and Allen–Feldman sums in our DFT code (103 atoms): 597 s on 16 vCPUs (AMD EPYC)."]}